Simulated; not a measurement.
{"formula": "CuAu4Zn4", "space_group": "I4/mmm", "property": "optical response and colour of a metal", "method": {"name": "r²SCAN", "program": "dft", "known_error": "In our tests on 21 metals, its reflectance near 633 nm missed the measured one by 4 percentage points in the median, but by 19 to 28 in copper, TiN and AuAl₂, and in an earlier test by 38 in VN."}, "notes": ["The spectrum is that of independent particles, without local fields or spin–orbit coupling. The free electrons' damping isn't calculated, but taken as 0.1 eV. The transitions between bands are smeared by 0.1 eV, and their lifetimes, which would smooth peaks and dips, are left out.", "A reflectance is a flat surface's at normal incidence, and the colour is that of its mirror reflection in daylight. They and ε are means over polarisations. The film is free-standing and has that mean ε, and the sunlight is AM1.5G. The sphere is far smaller than the wavelength, and a value for a range is a mean over photon energy.", "r²SCAN puts the filled d bands of Au too high, so any transitions from them begin too low, in a true metal by some tenths of an eV.", "The lowest plasmon is taken as the first energy at which ε₁ rises through zero with an ε₂ under 2, or under 5 if that zero is sharp."], "values": {"unscreened_plasma_energy_of_free_electrons_eV": 8.3, "least_unscreened_plasma_energy_over_polarisations_eV": 8.23, "polarisation_of_plasmon_and_onset": "none, as they are those of the mean ε", "lowest_plasmon_eV": null, "interband_onset_eV": null, "reflectance_percent": {"450 nm": 63, "550 nm": 74, "633 nm": 78, "650 nm": 79}, "permittivity_at_633_nm": {"ε1": -17, "ε2": 11}, "interband_ε2": {"0.5 eV": 83, "0.75 eV": 41, "1 eV": 18, "1.25 eV": 10, "1.5 eV": 9.1, "2 eV": 10, "3 eV": 8.3, "5 eV": 4.6}, "plasmonic_quality_−ε1/ε2_at_633_nm": 1.5, "colour_CIELAB": {"L*": 89, "a*": 0, "b*": 9, "C*": 9}, "sunlight_absorbed_by_an_opaque_piece_percent": 18, "daylight_through_a_10_nm_film_percent": 32, "width_of_hyperbolic_range_eV": 0.0, "absorption_of_a_small_sphere_in_water_um2_per_um3": {"400 to 700 nm": 19, "700 to 1350 nm": 1.7}, "mean_interband_ε2_from_800_to_2500_nm": 28}, "structure": {"cell": {"a": 8.442, "c": 3.852}, "sites": [["Cu", "2a", 0, 0, 0], ["Au", "8i", 0.3152, 0, 0], ["Zn", "8h", 0.3381, 0.3381, 0]], "relaxed_in": "r²SCAN", "starting_structure": "a calculated one from the Alexandria database"}, "ground_state": {"method": "r²SCAN", "program": "dft", "energy_above_hull_meV_per_atom": 39, "magnetic_order": "none"}, "notes_on_the_results": {"notes": ["The free electrons' plasma energy is 8.30 eV (8.2 across c and 8.4 along c). The mean ε₁ first rises through zero at 9.68 eV, but with an ε₂ of 2.5 that is too damped to count as a plasmon. With such a loss a zero counts only if its width is under a fifth of its energy, and this one's width is more than that energy. The mean ε has no plasmon up to 22 eV.", "The mean ε₂ of the transitions between bands is already over 1 at 0.3 eV, the lowest energy that is looked at, so no onset is given.", "The absorption of a small sphere of it in water has no strong, clear peak between 0.5 and 5 eV, but rises to 100 μm² per μm³ by 5 eV. The sphere's plasmon needs ε₁ near −3.5 and a small ε₂."]}, "run_times": {"this_property": ["r²SCAN single point with independent-particle optics (9 atoms, 648 k-points, 117 bands, k·p interpolation between the k-points): 73 s on 4 vCPUs (AMD EPYC)."]}}